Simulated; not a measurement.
{"formula": "BiTe2Br4", "space_group": "P-1", "property": "refractive index and optical absorption", "method": {"name": "r²SCAN+rVV10 by independent particles, moved to HSE06's gap, without excitons, local fields, phonons or spin–orbit coupling", "program": "dft", "known_error": "In our tests on 54 crystals with direct gaps over 1.2 eV, it missed the refractive index measured below the gap by 3% on average, while Abbe numbers were about a quarter too high, and absorption near the edge was often only half the measured."}, "notes": ["Local fields would lower the index and the absorption most for light polarised perpendicular to its chains. If p, d or f levels of Bi and Te form a band edge, spin–orbit coupling mixes them, which can brighten a weak or forbidden transition, though not one that parity forbids, and can shrink the spread between polarisations.", "The onsets share the error of HSE06's gap. In our tests on 150 semiconductors to which it gave 1 to 4 eV, HSE06 missed the measured gap by 0.3 eV on average, and was up to about 1 eV too narrow in ionic ones.", "Coordinates of k are in the reciprocal axes of the conventional cell."], "caution": "Some of these results are doubtful; see the notes after them.", "structure": {"cell": {"a": 7.179, "b": 7.677, "c": 9.169, "alpha": 93.23, "beta": 102.15, "gamma": 93.12}, "sites": [["Bi", "2i", 0.2156, 0.4068, 0.3854], ["Te", "2i", 0.2676, 0.8679, 0.0112], ["Te", "2i", 0.3878, 0.0459, 0.7999], ["Br", "2i", 0.0556, 0.0654, 0.3215], ["Br", "2i", 0.1337, 0.4452, 0.7052], ["Br", "2i", 0.2966, 0.4149, 0.113], ["Br", "2i", 0.4288, 0.7533, 0.4629]], "relaxed_in": "r²SCAN+rVV10", "starting_structure": "a calculated one from the Materials Project"}, "values": {"refractive_index_at_long_wavelengths": 2.71, "electronic_permittivity": 7.34, "refractive_index_at_589_nm": 2.42, "refractive_index_at_589_nm_by_polarisation": {"at 38° from c": 2.39, "at 28° from a": 2.29, "at 45° from b": 2.65}, "birefringence_at_long_wavelengths": 0.651, "birefringence_at_589_nm": 0.362, "abbe_number": null, "onset_of_direct_absorption_at_1_per_μm_eV": 1.43, "onset_above_band_gap_eV": 0.01, "onset_of_direct_absorption_at_10_per_μm_eV": 1.53, "direct_absorption_at_589_nm_per_μm": 10, "efficiency_of_an_ideal_solar_cell_0.5_μm_thick_by_direct_absorption_percent": 32.7}, "ground_state": {"method": "r²SCAN+rVV10", "program": "dft", "energy_above_hull_meV_per_atom": 18, "magnetic_order": "none"}, "notes_on_the_results": {"notes": ["Every transition is moved up by 0.32 eV, which makes the least direct gap 1.42 eV, as in HSE06. That is also its band gap.", "The transition across r²SCAN+rVV10's least direct gap, at the zone-boundary point k = (0.5, 0, 0), is weak: its Kane energy 2|p|²/m is 0.47 eV, as a mean over polarisations. The first transition at that point whose mean Kane energy is 1 eV or more lies 2.45 eV higher.", "Some polarisation reaches 1 per μm at 1.42 eV, and at 1.76 eV all of them do, a spread of 0.34 eV. The first polarisation lies at 31° from a and the last at 38° from b, 84° apart.", "Up to 8 eV, the mean ε₂, smoothed, has peaks of 6.6 at 1.7 eV, 7.4 at 3.7 eV and 8.8 at 4.8 eV.", "Light of 589 nm lies above the direct gap, so the index there is the real part of a complex one, which we haven't tested and which can change fast with the wavelength. The mean index rises by 0.5102 from 656 to 486 nm, for an Abbe number of 2.8, which doesn't count, since the crystal absorbs at or near those wavelengths.", "Sunlight (AM1.5G) offers 31.9 mA/cm² above the band gap of 1.42 eV, of which a film 500 nm thick on a mirror, with no reflection at its front, absorbs 31.5. With only the radiative loss of a perfect absorber with that gap, a film's efficiency would be 32.7%.", "The remaining notes are on the crystal's structure and ground state.", "Spin–orbit coupling narrows the gap in r²SCAN+rVV10 little, if at all. In our tests on such compounds of Pb, Bi or Po, that gap was typically 20 to 30% narrower than HSE06's, which may itself be too wide."]}, "run_times": {"this_property": ["HSE06 single point with band energies (14 atoms, 36 k-points, bands at 8 k-points): 58 s on 32 vCPUs (AMD EPYC).", "r²SCAN+rVV10 single point with independent-particle optics, 2 runs (14 atoms, 40 k-points): 22 s (1 k-point for the optics, 24 empty bands) and 5.6 min (84 empty bands) on 16 vCPUs (AMD EPYC).", "Together these used 2.1 vCPU-hours."]}}